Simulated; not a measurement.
{"formula": "TaVBr6", "space_group": "P-31m", "property": "a calculation that gave no result", "of": {"calculation": "a fit to the energies of spin orders", "settings": {"transition": "Néel"}}, "method": {"name": "a fit to the energies of spin orders, for the crystal as relaxed in r²SCAN+U+rVV10 (U = 1 eV on V)", "program": "The DFT code for the ground state"}, "notes": ["The remaining notes are on the crystal's structure and ground state.", "The magnetic orders were compared without spin–orbit coupling, which is strong on Ta, and can change which is lowest.", "r²SCAN+U+rVV10 can choose the wrong magnetic order, or give one to a crystal that really has none."], "caution": "The crystal's structure or ground state is in some doubt; see the notes after the results.", "structure": {"cell": {"a": 6.595, "c": 6.094}, "sites": [["Ta", "1a", 0, 0, 0], ["V", "1b", 0, 0, 0.5], ["Br", "6k", 0.318, 0, 0.2429]], "relaxed_in": "r²SCAN+U+rVV10 (U = 1 eV on V)", "starting_structure": "a calculated one, made by putting other elements into a structure from the Materials Project or the Crystallography Open Database and relaxing it with the learned potential PET-OMat"}, "ground_state": {"method": "r²SCAN+U+rVV10", "program": "dft", "energy_above_hull_meV_per_atom": 39, "magnetic_order": "antiferromagnetic", "kind_of_order_is_decided_in_this_method": false}, "notes_on_the_results": {"notes": ["The calculation in r²SCAN+U+rVV10 (U = 1 eV on V) gave no ordering temperature. The couplings were to be fitted to the energies of collinear orders. 15 runs were made, in cells of up to 32 atoms, of which 9 are left out, for moments that changed their sizes or directions. The k-meshes have 24 to 96 points. That leaves too few to fix the couplings, so there are no values. Spins that turn over or change size with their order don't follow a Heisenberg model.", "The remaining notes are on the crystal's structure and ground state.", "The magnetic order is undecided, since the lowest states are too close to rank with confidence.", "The crystal has moments on Ta, which has no U, and in our tests on such compounds the gap in r²SCAN+U+rVV10 was typically a third of HSE06's."]}, "run_times": {"this_calculation": ["r²SCAN+U+rVV10 single point, 13 runs (spin-polarised): from 5 s (16 atoms, 48 k-points) to 47 s (16 atoms, 45 k-points) on 16 vCPUs, summing to 3.2 min.", "r²SCAN+U+rVV10 single point, 2 runs (8 atoms, 96 k-points, spin-polarised): 7 s each on 4 vCPUs (AMD EPYC).", "Together these used 52 vCPU-minutes."]}}